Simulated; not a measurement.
{"formula": "Ag2CdSnS4", "space_group": "Pc", "property": "spin–orbit splittings at the band edges", "method": {"name": "r²SCAN with spin–orbit coupling", "program": "dft", "known_error": "In our tests on 11 semiconductors with no atom heavier than tellurium, r²SCAN's split-off energies were typically 5% under the measured ones (in Carrier and Wei, arXiv:cond-mat/0403409), while its gaps are usually too narrow, and its spin splittings have had only one test against measurement (Sakano et al., arXiv:1205.3005)."}, "notes": ["The bands, and so the gap, were made self-consistent with spin–orbit coupling, with no atom moved.", "The remaining notes are on the crystal's structure and ground state.", "r²SCAN+rVV10 puts Cu's and Ag's filled d levels too high, so such a compound's gap is typically 0.6 to 1.1 eV too narrow, and can close."], "caution": "Some of these results are doubtful; see the notes after them.", "structure": {"cell": {"a": 6.728, "b": 7.04, "c": 10.606, "beta": 129.48}, "sites": [["Ag", "2a", 0, 0.1572, 0], ["Ag", "2a", 0.2645, 0.3289, 0.7529], ["Cd", "2a", 0.7484, 0.3238, 0.2454], ["Sn", "2a", 0.4995, 0.1747, 0.4987], ["S", "2a", 0.1365, 0.3309, 0.2557], ["S", "2a", 0.3747, 0.1468, 0.997], ["S", "2a", 0.6279, 0.333, 0.7424], ["S", "2a", 0.8595, 0.178, 0.5009]], "relaxed_in": "r²SCAN+rVV10", "starting_structure": "a calculated one from the Open Quantum Materials Database"}, "values": {"r²SCAN_gap_without_the_coupling_eV": 0.93, "r²SCAN_gap_with_the_coupling_eV": 0.91, "valence_top_at": "Γ", "conduction_bottom_at": "Γ", "valence_spin_splitting_meV": 0, "valence_spin_splitting_coefficient_α_eV_Å": 0.1, "conduction_spin_splitting_meV": 0, "conduction_spin_splitting_coefficient_α_eV_Å": "under 0.05"}, "ground_state": {"method": "r²SCAN+rVV10", "program": "dft", "energy_above_hull_meV_per_atom": 6, "magnetic_order": "none"}, "notes_on_the_results": {"notes": ["r²SCAN's gap with the coupling, 0.91 eV, is well under HSE06's with spin–orbit coupling, 1.57, which can make the spin splittings many times too large.", "Without the coupling, the valence edge at Γ has three levels within 87 meV. With it, the second pair of levels there lies 45 meV lower than the first, and the third 109 meV lower. The closest fit to one threefold level has a split-off energy of 52 meV, with the reverse of the coupling's sign in p orbitals. That doesn't count as a value, since unrelated levels can fit an energy so far under their spread by chance.", "Without the coupling, the conduction edge isn't a threefold level that lies clear of the other bands, so it gets no split-off energy.", "Spins at the valence edge: the band's two branches lie within 1 meV of each other. Near Γ they part by 2αk, with a linear coefficient α of 0.10 eV Å along [0 1 0] and next to nothing across it. The spins keep mostly to one axis, roughly along [3 0 1]. Their component along it makes up 96% of their squared length, with each direction of k weighted by its splitting squared. But the spin–orbit field that splits the branches keeps less to one axis than the spins do, since they follow it more fully along some axes than along others. The field's share, which is the largest α² over the sum of α² along α's three principal axes, is 84%, and counts as the overall share.", "Spins at the conduction edge: the band's two branches lie within 1 meV of each other. Near Γ they have no splitting that is linear in k, or one with a coefficient under 0.05 eV Å."]}, "run_times": {"this_property": ["r²SCAN single point (16 atoms, 36 k-points): 22 s on 4 vCPUs (AMD EPYC).", "r²SCAN single point (16 atoms, 96 k-points): 22 s on 16 vCPUs (Intel Xeon).", "r²SCAN single point with band energies (16 atoms, 72 k-points, bands at 127 k-points): 70 s on 16 vCPUs (Intel Xeon).", "r²SCAN single point with band energies (16 atoms, 72 k-points, bands at 5 k-points): 58 s on 4 vCPUs (AMD EPYC).", "r²SCAN+SOC single point with band energies (16 atoms, 48 k-points, with a search for the band edges): 8.3 min on 16 vCPUs (AMD EPYC).", "Together these used 2.7 vCPU-hours."]}}